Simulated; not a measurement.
{"formula": "Ti4NiZn3", "space_group": "P4/mmm", "property": "Bader charges", "method": {"name": "r²SCAN, with Bader's analysis of the density", "program": "our DFT code", "known_error": "In our tests on over 100 crystals, our DFT code's and VASP's mean charges of an element differed by 0.01 e in the median, and by about 0.3 e at most, in perchlorates, where our DFT code's match a calculation with all the electrons."}, "notes": ["Sites are numbered by element in the order of the structure's list, and are given only where an element's atoms differ by 0.05 e or more.", "A Bader charge is not an oxidation state: in a salt it's usually smaller, and in an alloy it also counts how the atoms share the space.", "Our own script averages the atoms' charges, and gives any maximum of the density on a bond between two like atoms of a non-metal or metalloid to those atoms.", "Electrons between the atoms, as in an electride, count as an atom's unless the density has a maximum there.", "The remaining notes are on the crystal's structure and ground state.", "r²SCAN can give a metal moments that are too large, or that the real one lacks, and can choose the wrong order."], "structure": {"cell": {"a": 3.066, "c": 12.722}, "sites": [["Ti", "2g", 0, 0, 0.1121], ["Ti", "2g", 0, 0, 0.3696], ["Ni", "1c", 0.5, 0.5, 0], ["Zn", "1d", 0.5, 0.5, 0.5], ["Zn", "2h", 0.5, 0.5, 0.2401]], "relaxed_in": "r²SCAN", "starting_structure": "a calculated one from the Alexandria database"}, "values": {"mean_charges_e": {"Ti": 1.15, "Ni": -1.38, "Zn": -1.08}, "charges_of_unlike_sites_e": {"Ti1": 1.2, "Ti2": 1.1, "Zn1": -1.11, "Zn2": -1.06}, "mean_basin_volumes_Å3": {"Ti": 11.6, "Ni": 17.2, "Zn": 18.7}}, "ground_state": {"method": "r²SCAN", "program": "our DFT code", "energy_above_hull_meV_per_atom": 38, "magnetic_order": "antiferromagnetic"}, "run_times": {"this_property": ["Our DFT code, r²SCAN single point with Bader charges (16 atoms, 392 k-points, spin-polarised): 33 s on 16 vCPUs (AMD EPYC)."]}}